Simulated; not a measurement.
{"formula": "Sr4Cu3Ag", "space_group": "Pmm2", "property": "Bader charges", "method": {"name": "r²SCAN, with Bader's analysis of the density", "program": "our DFT code", "known_error": "In our tests on over 100 crystals, our DFT code's and VASP's mean charges of an element differed by 0.01 e in the median, and by about 0.3 e at most, in perchlorates, where our DFT code's match a calculation with all the electrons."}, "notes": ["A Bader charge is not an oxidation state: in a salt it's usually smaller, and in an alloy it also counts how the atoms share the space.", "Our own script averages the atoms' charges, and gives any maximum of the density on a bond between two like atoms of a non-metal or metalloid to those atoms.", "Electrons between the atoms, as in an electride, count as an atom's unless the density has a maximum there."], "structure": {"cell": {"a": 4.479, "b": 4.48, "c": 11.609}, "sites": [["Sr", "1a", 0, 0, 0], ["Sr", "1b", 0, 0.5, 0.4982], ["Sr", "1c", 0.5, 0, 0.7145], ["Sr", "1d", 0.5, 0.5, 0.2238], ["Cu", "1a", 0, 0, 0.3116], ["Cu", "1b", 0, 0.5, 0.7957], ["Cu", "1c", 0.5, 0, 0.4099], ["Ag", "1d", 0.5, 0.5, 0.919]], "relaxed_in": "r²SCAN", "starting_structure": "a calculated one from the Alexandria database"}, "values": {"mean_charges_e": {"Sr": 1.23, "Cu": -1.19, "Ag": -1.35}, "mean_basin_volumes_Å3": {"Sr": 23.8, "Cu": 33.2, "Ag": 38.1}}, "ground_state": {"method": "r²SCAN", "program": "our DFT code", "energy_above_hull_meV_per_atom": 42, "magnetic_order": "none"}, "run_times": {"this_property": ["Our DFT code, r²SCAN single point with Bader charges (8 atoms, 384 k-points): 56 s on 4 vCPUs (AMD EPYC)."]}}